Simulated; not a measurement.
{"subject": "Diffusion of one Ta adatom on Ni(111) under 3% of biaxial tension", "series": ["Adatoms on Ni(111) under 3% of biaxial tension, in which the adatom changes", "Ta adatoms on Ni(111), under strain, in which the biaxial strain changes"], "substrate": "The cell has Ni₆₄ and one adatom, in 10.35 × 10.35 Å at 60°, and is 22.0 Å high. It was cut from the fcc crystal (a = 3.554 Å in RPBE), with close-packed rows along x, and its lowest 32 atoms are held. In RPBE the slab's moments of over 0.3 μB are all parallel. The clean slab was relaxed in each semilocal method, also from one random shake, which found nothing lower by over 0.02 eV. No other reconstruction was tried, whatever the real face does.", "method": {"RPBE": "Plane-wave PAW in the DFT code, with a cutoff of 420 eV (the middle of a smooth one), 3 × 3 k-points centred on Γ, Gaussian smearing of 0.15 eV extrapolated to zero, and a dipole correction. Spin is collinear, with a free moment. Each site and saddle is converged to 0.03 eV/Å on DFT's own forces, and each saddle's DFT curvature along its path is negative or nearly zero, unless a doubt says otherwise. Forces had an SCF tolerance of 1e-6 eV an atom, which is looser than the default. Each energy had the default, and the program's search for lower electronic states. In a magnetic slab that search keeps the order of the slab's moments.", "r²SCAN+rVV10": "Converged in the same way at its own lattice constant (-2.5%), with a cutoff of 510 eV. Its points began at RPBE's, and it had no search of its own for other sites or paths.", "search": "The learned potential PET-OMat-S v1.0.0, corrected to this case's 15 RPBE points, proposed the structures. From 6 unlike places it found 2 sites and traced 2 paths between sites, and 6 exchanges with one surface atom, of which DFT followed the lowest if it came within about 0.6 eV of the hops. Every energy here is DFT's, but which sites a saddle joins, and the stability of each point in other directions, rest on that corrected potential. An exchange that DFT didn't follow can still end far below the adatom's lowest site.", "left_out": "The energies have no zero-point or thermal part, and no spin–orbit coupling. The cell is neutral, and the surface has no defects but those named."}, "known_errors": ["No measurement on a strained, capped, alloyed or partly covered metal was compared. Against 87 measured barriers on flat faces, mostly of metals, r²SCAN+rVV10's median error is 26% (0.08 eV), more often too high than too low, which misses our mark of 20%. Between cases that share an adatom or a substrate and differ by over 0.1 eV, it has the right order in 169 of 186 pairs, with a mean error of 47% of the mean difference. The measurements have errors too, and those of different laboratories sometimes differ severalfold. On the 67 that all three have, the median errors are 25% in r²SCAN+rVV10, 26% in PBEsol and 19% in RPBE.", "Against 26 measured adsorption energies of metal atoms, nearly all on metals, r²SCAN+rVV10's median error is 26% (0.53 eV; always guessing the measured median gives 15%), and it binds too strongly in 21. That misses our mark of 10%.", "A harder search from other starts, begun on another potential, was made for 24 random cases of this sort. It changed none of 31 barriers by over 0.03 eV, and 2 more had a value in only one of the searches. Rearranged structures are only met by chance, and it met one over 0.1 eV below the usual search's lowest in 1 of those cases. In one its lowest site was 1.6 eV (20%) higher.", "In 15 random cases on flat metals, two more layers with a finer k-mesh and more vacuum changed barriers by a mean of 0.01 eV (2% of their mean size) and at most 0.03 eV, and adsorption energies by a mean of 0.04 eV (1% or less of their mean size) and at most 0.14 eV. In 1 case the larger cell gave no barrier. In one more the two cells' lowest sites were unlike structures, 2.8 eV apart.", "In 11 random cases on flat metals, a wider cell changed barriers by a mean of 0.01 eV (3% of their mean size) and at most 0.07 eV, and adsorption energies by a mean of 0.04 eV (1% of their mean size) and at most 0.11 eV. In one more the two cells' lowest sites were unlike structures, 1.1 eV apart."], "meanings": "An adsorption energy is from the clean slab and the free atom, and is negative where the atom binds. A barrier for hopping is the highest saddle on the lowest route that was found from the adatom's lowest site to a copy of it, less that site's energy. A structure counts as rearranged, and not as a site, if an atom of the slab has left its place, or if the adatom lies over 2 Å below where it would touch the slab from above (by covalent radii).", "energies_eV": {"barrier for hopping, in the easiest direction": {"RPBE": 0.141, "r²SCAN+rVV10": 0.181}, "adsorption energy": {"RPBE": -6.03, "r²SCAN+rVV10": -6.589}}, "rates_per_second": {"about": "At 25, 100, 250 and 400 °C, for crossing one copy of that saddle from the site that its barrier counts from, by transition-state theory with no tunnelling or recrossing. Every method takes RPBE's prefactors, which treat the adatom alone, on a held slab, as a quantum harmonic oscillator. The prefactors haven't been checked against measurements, and an error of 0.1 eV in a barrier changes a rate 49-fold at 25 °C and 5.6-fold at 400 °C.", "hopping, in the easiest direction": {"prefactor": "2.5e12, 2.5e12, 2.5e12, 2.5e12 (from vibrations of 2.8, 2.8 and 4.8 THz at the site, and 3.1 and 4.9 THz across the saddle)", "RPBE": "1.0e10, 3.1e10, 1.1e11, 2.2e11", "r²SCAN+rVV10": "2.2e9, 9.1e9, 4.5e10, 1.1e11"}}, "routes_in_RPBE": {"barrier for hopping, in the easiest direction": "Routes of this height span the whole plane. On the corrected potential one of them has 2 moves, of 1.5 and 1.5 Å, and advances by (1.3, -2.2) Å."}, "sites_and_saddles_in_RPBE": {"lowest site": {"place": "an hcp hollow (above an atom of the second layer)", "nearest_neighbours_A": "3 Ni at 2.26", "height_over_the_clean_slab's_outermost_atom_A": 1.55, "most_displaced_atom_of_the_slab": "Ni, by 0.17 Å", "adatom's_Bader_charge_e": 0.82, "adatom's_Hirshfeld_moment_muB_along_the_top_layer's": -0.21, "change_in_the_work_function_eV": -0.79, "atoms_around_the_adatom_A": "Ta 0.00 0.00 0.00; Ni -1.44 0.83 -1.54; Ni 0.00 -1.66 -1.54; Ni 1.44 0.83 -1.54; Ni -2.55 -1.48 -1.50; Ni 0.00 2.96 -1.50; Ni 2.56 -1.48 -1.50; Ni 0.00 0.00 -3.51"}, "saddle of the hop": {"energy_over_the_lowest_site_eV": 0.141, "place": "0.2 Å from an fcc hollow (above no atom of the second layer)", "nearest_neighbours_A": "2 Ni at 2.24, 1 Ni at 2.31", "height_over_the_clean_slab's_outermost_atom_A": 1.61, "most_displaced_atom_of_the_slab": "Ni, by 0.17 Å", "adatom's_Bader_charge_e": 0.82, "adatom's_Hirshfeld_moment_muB_along_the_top_layer's": -0.28, "change_in_the_work_function_eV": -0.8, "adatom's_rough_share_of_the_motion_along_the_path": 0.58, "atoms_around_the_adatom_A": "Ta 0.00 0.00 0.00; Ni 1.23 -0.98 -1.60; Ni -0.23 1.55 -1.60; Ni -1.51 -0.87 -1.51; Ni 2.34 1.35 -1.53; Ni -0.18 -3.11 -1.57; Ni -2.79 1.40 -1.57; Ni 1.10 0.64 -3.59; Ni -0.18 -1.60 -3.60; Ni -1.48 0.64 -3.60; Ni 3.73 -0.87 -1.60; Ni 1.11 3.66 -1.60"}}, "clean_surface": {"work_function_eV": {"RPBE": 4.76, "r²SCAN+rVV10": 4.82}, "top_layer's_d_band_centre_from_the_Fermi_level_eV": {"RPBE": {"Ni": -1.34}}, "largest_Hirshfeld_moment_of_an_atom_muB": {"RPBE": 0.72, "r²SCAN+rVV10": 0.87}}, "free_atom": {"moment_muB": {"RPBE": 3.0, "r²SCAN+rVV10": 3.0}}, "run_times": ["r²SCAN+rVV10 relaxation of a bulk metal in the DFT code (1 atoms): 9 s on 8 vCPUs (AMD EPYC).", "r²SCAN+rVV10 relaxation of a clean slab (64 atoms): 674 s on 16 vCPUs (AMD EPYC).", "RPBE relaxation of a bulk metal in the DFT code (1 atoms): 8 s on 8 vCPUs (AMD EPYC).", "RPBE relaxation of a clean slab, 2 runs (64 atoms): 36 to 296 s each on 16 vCPUs (AMD EPYC, AMD EPYC 9755).", "search for sites and paths on the learned potential PET-OMat-S v1.0.0 (65 atoms): 78 s on 8 vCPUs (Intel Xeon).", "RPBE single points that steer the search in the DFT code, 5 runs (65 atoms): 18 to 28 s each on one H100.", "search for sites and paths on the learned potential PET-OMat-S v1.0.0, corrected to the DFT points so far, 4 runs (65 atoms): 93 to 227 s each on 8 vCPUs (AMD EPYC).", "RPBE points that settle a minimum, and its search for lower states, in the DFT code, 2 runs (65 atoms): 27 to 35 s each on one H100.", "RPBE points that settle a saddle, and its search for lower states, in the DFT code (65 atoms): 53 s on one H100.", "RPBE single point of a clean slab, with the search for lower states, in the DFT code (64 atoms): 184 s on 16 vCPUs (AMD EPYC).", "RPBE states of a free atom in the DFT code (1 atoms): 17 s on 8 vCPUs (AMD EPYC).", "RPBE single points for the adatom's vibrations in the DFT code, 2 runs (65 atoms): 30 to 38 s each on one H100.", "r²SCAN+rVV10 single point of a clean slab, with the search for lower states, in the DFT code (64 atoms): 1,028 s on 16 vCPUs (AMD EPYC).", "r²SCAN+rVV10 states of a free atom in the DFT code (1 atoms): 64 s on 8 vCPUs (AMD EPYC).", "r²SCAN+rVV10 points that settle a minimum, and its search for lower states, in the DFT code, 2 runs (65 atoms): 60 to 102 s each on one H100.", "r²SCAN+rVV10 points that settle a saddle, and its search for lower states, in the DFT code (65 atoms): 94 s on one H100."]}